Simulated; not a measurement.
{"formula": "UBr4F", "space_group": "I4/m", "property": "orbital make-up of the electronic states", "method": {"name": "r²SCAN+rVV10, with Löwdin's projections of the states", "program": "our DFT code", "known_error": "In our tests on 61 crystals, our DFT code and VASP agreed within 0.05 eV on a centre and 1 point on a share nine times in ten, but another choice of orbitals often changes a share by 10 to 60% of itself, and typically moves a centre by 0.1 eV, or by 0.3 for an early metal's d and 0.7 for a metal's p."}, "notes": ["Our DFT code projects the states on free atoms' orbitals, made orthogonal by Löwdin's method, and our own script averages over energy, so counts and shares are approximate.", "A shell's centre is the mean energy of the middle 80% of its filled states, over all its element's atoms, and its marks are the means around their 10% and 90% points. Its count includes its share of the bonds, so a formally empty shell has one too.", "What a shell has below the lowest energy that is counted, as in the 2s bands of N, O and F, is left out, so its count can be short.", "Energies are from the valence-band top, and states are counted down to −12 eV. A shell may have gaps between its marks, so its centre is a mean and needn't be a level. Weight in a distant band can pull a mark far out, and the centre too.", "In reality the 5f states of U are much changed by spin–orbit coupling and by correlation, which are left out, so their figures are only a rough guide.", "The shares of the highest filled and the lowest empty state are means over any states that are degenerate with them. Those within 0.3 eV can differ, since a flatter band nearby can outweigh that state.", "The rest of the states lies in shells that aren't named, such as most elements' outer s, or in no orbital, as between the atoms. Most metals' empty p shells aren't projected on, so their neighbours' counts and shares take in part of that weight.", "The d shell of U is wide enough to take in part of the neighbours' states, so its weight in the filled states can be too high.", "These states are calculated without spin–orbit coupling, which would split Br 4p.", "The remaining notes are on the crystal's structure and ground state.", "A partly filled 5f shell has several states in r²SCAN, and a calculation can end in one that is up to 0.1 eV per atom above the lowest, with another gap and another ranking of the magnetic orders.", "The ground state's moments on uranium are the spins alone, without the orbital moments that spin–orbit coupling brings. The real moments on uranium, and their order, may be quite different, or they may vanish.", "r²SCAN puts the filled 5f levels of uranium too high and the empty ones too low, so the real gap may be much wider than r²SCAN's, as it was by 1.5 to 2 eV in our tests of three dioxides.", "With spin–orbit coupling a gap in r²SCAN+rVV10 is usually too narrow, so it needn't be nearer the real one than the gap without.", "r²SCAN+rVV10 can choose the wrong magnetic order, or give one to a crystal that really has none."], "values": {"filled_shells": {"U 6d": {"electrons_per_atom": 1.8, "centre_eV": -2.67, "lower_mark_eV": -5.9, "upper_mark_eV": -1.0}, "U 5f": {"electrons_per_atom": 2.7, "centre_eV": -0.75, "lower_mark_eV": -3.1, "upper_mark_eV": 0.0}, "Br 4p": {"electrons_per_atom": 5.1, "centre_eV": -1.43, "lower_mark_eV": -2.7, "upper_mark_eV": -0.5}, "F 2p": {"electrons_per_atom": 5.3, "centre_eV": -5.59, "lower_mark_eV": -6.8, "upper_mark_eV": -5.2}}, "shares_within_0.3_eV_of_the_valence_band_top_percent": {"U 5f": 52, "Br 4p": 47}, "shares_within_0.3_eV_of_the_conduction_band_bottom_percent": {"U 5f": 84, "Br 4p": 12, "F 2p": 2, "the rest": 2}, "shares_of_the_highest_filled_state_percent": {"U 5f": 99, "Br 4p": 1}, "shares_of_the_lowest_empty_state_percent": {"U 5f": 86, "Br 4p": 9, "F 2p": 2, "the rest": 3}}, "structure": {"cell": {"a": 9.268, "c": 4.458}, "sites": [["U", "2a", 0, 0, 0], ["Br", "8h", 0.0746, 0.2742, 0], ["F", "2b", 0, 0, 0.5]], "relaxed_in": "r²SCAN+rVV10", "starting_structure": "a calculated one, made by putting other elements into a structure from the Materials Project or the Crystallography Open Database and relaxing it with the learned potential PET-OMat"}, "ground_state": {"method": "r²SCAN+rVV10", "program": "our DFT code", "energy_above_hull_meV_per_atom": 9, "magnetic_order": "antiferromagnetic"}, "run_times": {"this_property": ["Our DFT code, r²SCAN+rVV10 single point with density of states (12 atoms, 48 k-points, 567-point k-mesh for the density of states, spin-polarised): 1.7 min on 16 vCPUs (AMD EPYC)."]}}